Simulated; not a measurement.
{"formula": "BaSnB12", "space_group": "Fm-3m", "property": "relaxed structure and formation energy", "method": {"name": "r²SCAN", "program": "dft", "known_error": "On alloys and other crystals with few anions or none in our tests, it missed measured formation enthalpies by 0.05 eV per atom and volumes by 1.5% on average. Its competing phases and elements may have used any of our builds. Put on one zero, their energies agreed within 0.13 meV per atom in nine of ten, but about one magnetic run in fifty ended in another state."}, "notes": ["A learned potential took the relaxation's first steps, and DFT finished it. No distortion of lower symmetry was looked for, except any that an order of spins or orbitals brings, so the crystal may be unstable against one.", "The values with spin–orbit coupling rest on a further run, with no atom moved. All the others leave it out.", "The hull is built from a list of measured and predicted phases of these elements, in the same method. Most of those were relaxed by a learned potential and then loosely by DFT, which in a few left the potential's cell as it was.", "Our list of phases has no other structure of this formula, so none was compared."], "caution": "Some of these results are doubtful; see the notes after them.", "values": {"formation_energy_eV_per_atom": -0.148, "energy_above_hull_meV_per_atom": 103, "cohesive_energy_eV_per_atom": 5.83, "band_gap_eV": 0.5, "gap_is_direct": true, "least_direct_gap_eV": 0.5, "density_g_per_cm3": 4.23, "volume_Å3_per_atom": 10.82, "magnetic_order": "none", "formation_energy_with_spin_orbit_eV_per_atom": -0.146, "band_gap_with_spin_orbit_eV": 0.51, "least_direct_gap_with_spin_orbit_eV": 0.51, "dimensions_of_bonding": 3, "is_polar": false, "nearest_neighbours_Å": {"B–B": 1.73, "Ba–B": 3.11, "Sn–B": 3.11}, "neighbours": {"Ba": "24 B at 3.11 Å", "Sn": "24 B at 3.11 Å", "B": "5 B (1 at 1.73 and 4 at 1.77 Å), 2 Ba at 3.11 Å and 2 Sn at 3.11 Å"}, "lowest_mixture_of_other_formulas": [{"formula": "BaB6", "space_group": "Pm-3m", "share_of_atoms": 0.5, "formation_energy_eV_per_atom": -0.503, "structure_is_from": "the Materials Project"}, {"formula": "B", "share_of_atoms": 0.429}, {"formula": "Sn", "share_of_atoms": 0.071}], "energy_above_that_mixture_meV_per_atom": 103}, "structure": {"cell": {"a": 8.462}, "sites": [["Ba", "4a", 0, 0, 0], ["Sn", "4b", 0.5, 0.5, 0.5], ["B", "48g", 0.1021, 0.25, 0.25]], "relaxed_in": "r²SCAN", "before_relaxation": {"source": "a calculated one from the Alexandria database", "space_group": "Fm-3m", "cell": {"a": 8.485}, "sites": [["Ba", "4a", 0, 0, 0], ["Sn", "4b", 0.5, 0.5, 0.5], ["B", "48g", 0.102, 0.25, 0.25]]}}, "notes_on_the_results": {"notes": ["With a gap as narrow as this crystal's, r²SCAN can put the wrong valley lowest, as it does in Ge.", "The formation energy is relative to bcc Ba, grey Sn and α-rhombohedral B.", "No moments survive from a start with parallel spins.", "The band gap is direct, at X.", "At its size, the gap in r²SCAN is typically 20 to 40% too narrow, by our tests, and can be under half the real one."]}, "run_times": {"relaxation_and_ground_state": ["The learned potential PET-MAD, first guess at the structure, which DFT may not use (14 atoms): 14 s on 4 vCPUs (Intel Xeon).", "r²SCAN single point, 2 runs (14 atoms): 5 s (5×5×5 k-mesh) and 6 s (4×4×4 k-mesh, spin-polarised) on 4 vCPUs (AMD EPYC).", "r²SCAN relaxation (14 atoms, 5×5×5 k-mesh, 7 steps): 9 s on 4 vCPUs (AMD EPYC).", "r²SCAN relaxation (14 atoms, 7×7×7 k-mesh, 2 steps): 6 s on 16 vCPUs (AMD EPYC).", "r²SCAN single point with band energies, 3 runs (14 atoms, 6×6×6 k-mesh): from 6 s (bands at 11 k-points) to 7 s (bands at 6 k-points) on 4 vCPUs (AMD EPYC), summing to 20 s.", "r²SCAN+SOC single point with band energies (14 atoms, 5×5×5 k-mesh, bands at 8 k-points): 5 s on 16 vCPUs (AMD EPYC).", "Together these used 6.5 vCPU-minutes."]}}